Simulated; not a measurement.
{"step": "TiBr4* → TiBr3* + Br*", "covered_by": "Ti*, 25 in the cell, or 17.9 a nm²", "face": "Al₃Ti(110)", "about": "Part of a network of reactions for the thermal atomic layer deposition of Al3Ti on itself. The slab was cut from the crystal at rev-vdW-DF2's lattice (a = 3.833, c = 8.610 Å), and is 8.1 Å thick, with its lowest 57% of atoms held and Al outermost. In rev-vdW-DF2 it had the lowest surface energy of 23 endings of 9 low-index faces that aren't polar, each in its smallest cell, at chemical potentials midway between those of the film's equilibria with its two neighbouring solids. In rev-vdW-DF2's tests of this slab with Cl, CO and an adatom, a finer k-mesh than the energies' moved an energy of adsorption by up to 0.03 eV (1.9%), a wider cell (where the site was the same) by 0.007 eV (0.5%), and more held layers by 0.07 eV (4.5%), where the percentages are of those energies' mean size.", "method": "Plane-wave PAW DFT in our DFT code. rev-vdW-DF2 made the structures and vibrations, from starts that learned potentials proposed, and r²SCAN+rVV10, optB88-vdW and RPBE are single points on those structures. optB88-vdW is close kin to rev-vdW-DF2, so their agreement shows little. RPBE has no dispersion, so it binds large fragments too weakly, to the slab and to each other. A star marks what is adsorbed. Energies are electronic, with no zero-point energy unless they say so. PET-MAD ran with D3 dispersion. The slab is Al66Ti18, with its lowest 48 atoms held, in a cell of 1.40 nm² by 27.5 Å, with a dipole correction. Its k-mesh is 2×2 shifted for structures and 3×3 shifted for energies, which are extrapolated from a Gaussian smearing of 0.2 eV. Each energy had a search for lower electronic states. rev-vdW-DF2's also tested for a magnet, and the other methods have spin only where it found one. But r²SCAN+rVV10, which favours magnets, was tried with spin on this layer in any case. In a bond or a structure the slab's atoms are marked (s) and the layer's (l), and z is from the slab's highest atom under the layer alone. Atoms count as bonded within 1.22 times the sum of their covalent radii plus 0.1 Å, and hollows of different stacking aren't told apart. Wavenumbers are with the slab held still, so by the reduced mass the stretch of a bond to one of its atoms is too low, by up to about half where that atom is much the lighter. The layer is held still too, so the stretch of a heavy atom's bond to one of its light atoms can be several times too low. The layer serves as the surface. Its atoms stay near their places in the lowest arrangement found in which all touch the slab, and none of the slab's moves by over about 1.8 Å. Each energy is taken against that layer alone. Whatever the equation names is added to the whole layer. Whether such a layer would form, or last at a process's temperature, isn't tested here. Each reactant and product is at its lowest found, in a cell of its own with the whole layer.", "the_layer_alone_in_rev-vdW-DF2": {"copies_by_their_bonds": {"Ti to 1 Al": 11, "Ti to 4 Al and 1 Ti": 6, "Ti to 5 Al": 6, "Ti to 2 Al": 2}, "contacts_of_bonding_length_between_copies": {"Ti–Ti": 77}, "it_rebuilds_the_face": "It moves atoms of the slab by up to about 1.1 Å."}, "search": "The learned potential PET-MAD began 18 scans and 40 guesses with the bonds half made, and refined the lowest. DFT tried 3 of its lowest paths, and a lower one may exist. Moves between sites are taken to be faster than the step.", "known_errors": ["Against 15 barriers of small molecules on Ru, Rh, Ir and NiAl, derived from measurements (three are those of functionals that match molecular beams, one of them RPBE), the mean absolute error was 0.41 eV (46% of the mean size) in rev-vdW-DF2, 0.50 (55%) in r²SCAN+rVV10, 0.35 (39%) in optB88-vdW and 0.16 (18%) in RPBE. On average rev-vdW-DF2 put the 7 from the gas 0.56 eV (77%) too low, the 5 splittings on the surface 0.29 eV (31%) too low and the 3 recombinations 0.28 eV (22%) too high. In rev-vdW-DF2, 29 differences between them of over 0.2 eV (0.87 on average) were 58% off, and 86% had the right sign. So rev-vdW-DF2 missed our pass mark (0.2 eV and 25%, with differences under 50% off and 85% right in sign). RPBE met it. Trends between faces are barely tested. No measured case had a halogen, a precursor or a large ligand, or was on Mo or a silicide.", "In all 26 whole reactions that were checked against tabulated enthalpies (of metal halides, carbonyls and RuO₄), all four methods put the way from the gaseous precursor to the film too far uphill, by a mean 1.6 to 1.9 eV a molecule (47% to 57% of the mean size). Their spread doesn't show this error, and how it's shared among the steps is unknown.", "That check is of clean faces. Among spectators only two values were checked, water's binding among O on Ru and CO's barrier to burning among O on Rh (with 0.44 of a layer, against the measured 0.5), and the mean absolute error was 0.18 eV (20% of the mean size) in rev-vdW-DF2, 0.33 (37%) in r²SCAN+rVV10, 0.18 (21%) in optB88-vdW and 0.27 (30%) in RPBE. These are too few for a pass.", "A lower arrangement may exist. A fragment that is no step's reactant has seldom had such a start.", "Of 161 random states and tops on covered faces, a search twice as long from another seed found one lower by over 0.1 eV for 29 (18%), by 1.12 eV at most, and only a higher one for 25. It found one for 1 of the 2 that had none.", "In 14 random cases with no spin in the narrower cells, VASP's r²SCAN+rVV10 gave the saddles' heights over their two ends within 0.008 eV of this program's on average (1.0% of their mean size), and 0.04 eV at worst."], "outcome": "On the lowest proposed path DFT found no saddle, and its start relaxed straight to the products. The top is no stationary point: DFT relaxed it with its reacting coordinates held where PET-MAD's path was highest, and with springs on any other bond within the adsorbate that was about to part.", "in_rev-vdW-DF2": {"apart": {"TiBr4*": "Ti to 6 Ti; Br to 3 Ti (×2); Br to 4 Ti; Br to 2 Ti"}, "along_the_path": {"top": {"eV_against_the_top_on_the_structures_mesh": 0.0, "parting_Ti1–Br4_Å": 2.92, "bonded": "Ti to 7 Ti; Br to 2 Ti (×4)"}, "after": {"eV_against_the_top_on_the_structures_mesh": -0.56, "parting_Ti1–Br4_Å": 4.11, "bonded": "Ti to 8 Ti; Br to 2 Ti (×3); Br to 3 Ti"}}, "at_the_top": {"bonds_to_the_slab_Å": {"Ti1–Ti(l)": [2.7, 2.72, 2.78, 2.82, 3.33, 3.4, 3.41], "Br2–Ti(l)": [2.53, 2.84], "Br3–Ti(l)": [2.53, 2.79], "Br4–Ti(l)": [2.54, 2.83], "Br5–Ti(l)": [2.52, 2.89]}, "own_bonds_Å": {"Ti1–Br2": 2.82, "Ti1–Br3": 2.86, "Ti1–Br4": 2.92, "Ti1–Br5": 2.81}, "bader_charge_e": -2.06, "bader_charges_e": {"Ti1": 0.65, "Br2": -0.68, "Br3": -0.68, "Br4": -0.69, "Br5": -0.67}, "work_function_eV": {"the_layer_alone": 3.64, "with_it": 4.13}, "moment_of_the_cell_μB": 0.54, "wavenumbers_cm-1": "28 44 48 54 67 75 105 110 135 140 146 148 159 171 175", "structure_Å": "Ti1 0.00 0.00 2.95; Br2 1.73 -1.80 4.26; Br3 1.63 1.96 4.24; Br4 -1.69 -2.05 4.17; Br5 -1.77 1.77 4.25; Ti(l) 0.12 -2.54 2.04; Ti(l) -2.57 1.81 1.87; Ti(l) -0.03 2.57 2.08; Ti(l) 1.31 0.01 0.50; Ti(l) 2.72 -1.77 1.93; Ti(l) 2.59 1.95 1.90; Ti(l) -1.25 -0.08 0.43; Ti(l) -2.62 -1.93 1.81"}}, "notes": ["The clean face's top is no saddle.", "Where a top lies below the reactants or the products, the barrier is only the rise to the higher of those."], "doubts": ["Some of these results are doubtful; see the notes after them."], "notes_on_the_results": {"doubts": ["TiBr4* moves distant atoms of the slab or the layer by up to 0.94 Å, so its energy may include a change of the face itself.", "TiBr4* had the program's warning on its electronic state: unconfirmed state.", "TiBr4* has a pose 0.50 eV lower in rev-vdW-DF2 that counts as broken, though its Ti–Br distance is only 3.43 Å, so its energy depends on where a bond is taken to end.", "In rev-vdW-DF2 3 of 6 starts of TiBr4* didn't stay as they were. The lowest of those became TiBr3* + Br*, 0.76 eV below the given state, which may be short-lived.", "On PET-MAD 108 of 112 starts of TiBr4* broke up, so it may split as it lands. Its state is only the lowest that stayed whole.", "TiBr4* on the clean face has a moment in r²SCAN+rVV10 that differs from rev-vdW-DF2's by over 2 μB, so that energy may include the slab's own magnetism.", "TiBr4* on the clean face had the program's warning on its electronic state: unconfirmed state.", "The top moves an atom of the slab or the layer by 0.78 Å, so it doesn't simply lie on the face as that was cut.", "The top had the program's warning on its electronic state: unconfirmed state.", "The layer alone had the program's warning on its electronic state: changed order.", "The clean face's top has a moment in r²SCAN+rVV10 that differs from rev-vdW-DF2's by over 2 μB, so that energy may include the slab's own magnetism.", "Another path has a saddle in rev-vdW-DF2, at +0.29 eV from this top."]}, "run_times": ["a search for a fragment's layers with the learned potential PET-MAD (114 atoms): 2,484 s on 16 vCPUs (AMD EPYC).", "anneals by molecular dynamics, and relaxations with a learned potential, and not DFT (109 atoms): 107 s on one shared H100.", "relaxations with a learned potential, and not DFT (109 atoms): 1 s on one shared H100.", "rev-vdW-DF2 relaxation of a slab in our DFT code, 3 runs (109 atoms): 142 to 333 s each on 16 vCPUs (AMD EPYC).", "rev-vdW-DF2 single point on a slab in our DFT code, with a search for lower electronic states, 3 runs (109 atoms): 36 to 718 s each on 16 vCPUs (AMD EPYC, Intel Xeon).", "a search for a fragment's poses with the learned potential PET-MAD (114 atoms): 2,316 s on 16 vCPUs (Intel Xeon).", "a search for a step's saddles with the learned potential PET-MAD (114 atoms): 1,307 s on 16 vCPUs (AMD EPYC).", "rev-vdW-DF2 search for a saddle and its ends in our DFT code, with the learned potential PET-MAD choosing the steps (114 atoms): 3,778 s on 16 vCPUs (AMD EPYC).", "r²SCAN+rVV10 single point on a slab in our DFT code, with a search for lower electronic states (109 atoms): 441 s on 16 vCPUs (Intel Xeon).", "optB88-vdW single point on a slab in our DFT code, with a search for lower electronic states (109 atoms): 60 s on 16 vCPUs (AMD EPYC).", "RPBE single point on a slab in our DFT code, with a search for lower electronic states (109 atoms): 184 s on 16 vCPUs (Intel Xeon).", "r²SCAN+rVV10 single point on a slab in our DFT code, with a search for lower electronic states, 2 runs (109 to 114 atoms): 2,015 to 6,758 s each on 32 vCPUs (AMD EPYC, Intel Xeon).", "rev-vdW-DF2 single point on a slab in our DFT code, with a search for lower electronic states (114 atoms): 231 s on 32 vCPUs (AMD EPYC).", "optB88-vdW single point on a slab in our DFT code, with a search for lower electronic states (114 atoms): 179 s on 32 vCPUs (AMD EPYC).", "RPBE single point on a slab in our DFT code, with a search for lower electronic states (114 atoms): 640 s on 32 vCPUs (AMD EPYC).", "rev-vdW-DF2 force constants of an adsorbate by finite differences in our DFT code (114 atoms): 874 s on 16 vCPUs (AMD EPYC)."]}